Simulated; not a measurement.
{"material": "amorphous SiO₂/largely crystalline HfO₂ with an oxide layer of 75% Tc and 25% Na", "family": "dipole layers between amorphous silica and largely crystalline hafnia", "design": {"dopant": "Na", "codopant": "Tc", "share": 75}, "added_cations_1e14_per_cm2": {"Na": 1.81, "Tc": 5.44}, "method": "Learned potentials made this structure. NEP89 quenched the two films, and PET-MAD relaxed them, and then, with every mass set to 25 u, melted the middle of the stack at 5000 K, held it at 3200 K for 4.5 ps, cooled it to 1400 K in 9 ps and then to 100 K, and relaxed it. r²SCAN at 500 eV (PAW, Γ point, dipole correction) then relaxed it for up to 12 steps, towards 0.12 eV/Å. Atoms tagged 0 stayed where the potentials put them, and those tagged 2 moved as one body. The undoped stacks' and crystalline oxides' values were calculated beforehand in the DFT code, with the same PAW files. A threshold shift is the vacuum step of a blank, which is the same stack with a layer of HfO₂, less this stack's. In trials with Tc alone, no chain of bonds joined the silica to the hafnia in 8 of 11 cells. The shift of such a cell is that of two separate faces with the oxide between them, and not of a bonded gate stack.", "check_against_measurements": "This method missed its check: for six elements, differences between mean shifts were 0.32 V off, where 0.25 was allowed and predicting no change gives 0.44. That supports a large change's direction, and not its size. The other quantities are unchecked. No measured shift was compared for Na. No measured shift was compared for Tc.", "limits": "There is no silicon channel, gate metal or fixed charge, and the layer was put at the interface by hand. The potentials have no explicit long-range electrostatics. PET-MAD's energies favour large dipoles more than r²SCAN's do, so it probably exaggerates differences between layers. The slab's free faces can set its gap. The melt's height is fixed by an assumed volume for each oxide, which the added thickness mostly repeats.", "note": "This is one small glass. Its step scatters from glass to glass by 0.6 to 1.2 V, depending on the layer, so only the mean of many is a prediction. A state's shares are as the DFT code divides it among the atoms, and another division would give other shares.", "zero_of_the_shifts": "The blank only adds HfO₂ to HfO₂, which should shift nothing, yet its vacuum step lies 0.26 ± 0.05 V from that of the stack with no layer, for an unknown cause. So the zero of these shifts is unsure by about that much, and those from the blank were mostly more negative than the measured ones.", "r2SCAN": {"vacuum_step_hafnia_less_silica_eV": -2.276, "slab_gap_eV": 0.358, "highest_filled_state_shares": {"O": 0.95, "Si": 0.05, "Hf": 0.0, "Tc": 0.0, "Na": 0.01}, "lowest_empty_state_shares": {"O": 0.48, "Si": 0.0, "Hf": 0.03, "Tc": 0.49, "Na": 0.0}, "threshold_shift_V": 0.688, "largest_force_left_eV_per_angstrom": 0.119, "dopants": {"Na": {"effective_coordination_number": 4.32, "oxygen_bond_angstrom": 2.324, "share_of_its_oxygens_on_Si": 0.3, "share_of_its_oxygens_on_Hf": 0.6}, "Tc": {"effective_coordination_number": 3.96, "oxygen_bond_angstrom": 1.722, "share_of_its_oxygens_on_Si": 0.0, "share_of_its_oxygens_on_Hf": 0.58}}, "Si_O_Si_bridges": 47, "oxygens_on_one_Si": 2, "O_O_bonds": 0}, "structure_from_the_learned_potentials": {"cell_angstrom": [10.5, 10.5, 31.0], "elements": "O Si O O Si O O O O O O O Si Si O O Si Si O O Si O O O O O O Si Si O Si Si O Si Si Si O Si O O O Si Si O O O O O Si Si O O Si Si O O O O O O Si O O O O Si O O O O Si O O O O Hf O O Hf O O O O O O O Hf O O O O O O Hf O O O O Hf O O O Hf Hf O O Hf Hf O O O O O O O O Hf O Hf O Hf Hf O Hf O Hf O Hf O Hf Hf O Hf O O Hf O Hf Hf O O Hf O Hf O O O O O O Tc O Tc O O Tc Na O O Na O O O O O Tc O Tc O O O Tc O O", "tags": "111010100010011100000100100111111011000101011111000100100001010010110010122222112211112221212122112212111122211111121222122221212111212122211211111111111111111111111111111111", "positions_angstrom": [[2.49, 5.046, 10.05], [1.832, 8.152, 12.851], [9.273, 2.788, 11.602], [10.174, 3.996, 5.038], [5.1, 2.077, 11.165], [6.128, 1.006, 5.515], [5.481, 1.343, 9.794], [4.032, 7.667, 8.139], [0.287, 7.834, 7.353], [8.171, 8.088, 7.703], [4.406, 0.807, 12.005], [9.475, 1.37, 5.429], [5.433, 10.312, 6.41], [3.763, 4.235, 9.428], [9.799, 8.691, 9.719], [9.231, 0.133, 11.47], [9.619, 8.668, 8.103], [2.504, 10.096, 6.671], [2.319, 4.42, 5.416], [2.261, 8.677, 5.869], [0.765, 8.012, 5.809], [6.91, 7.269, 9.73], [1.303, 0.606, 6.298], [10.314, 9.224, 5.198], [8.274, 8.158, 11.79], [5.412, 8.695, 6.092], [7.575, 3.194, 5.339], [1.569, 6.173, 10.718], [4.304, 9.687, 11.721], [7.871, 4.74, 10.816], [6.774, 7.695, 11.313], [8.334, 1.456, 11.117], [10.16, 3.867, 9.513], [4.936, 7.294, 6.835], [6.23, 4.883, 11.069], [9.452, 4.273, 10.897], [6.409, 2.52, 7.642], [6.594, 1.3, 8.703], [6.242, 6.45, 7.282], [3.798, 2.897, 10.344], [8.523, 5.543, 8.261], [9.568, 9.054, 11.305], [10.264, 0.127, 6.082], [8.03, 1.39, 9.48], [0.038, 5.557, 11.185], [3.117, 9.154, 12.713], [6.186, 6.279, 11.937], [5.75, 8.878, 11.801], [9.132, 2.937, 5.746], [0.816, 5.0, 5.67], [6.099, 10.469, 7.893], [1.832, 7.482, 9.693], [6.217, 2.586, 6.016], [9.75, 4.507, 8.135], [2.152, 6.729, 12.12], [9.269, 3.171, 7.35], [0.504, 5.069, 7.268], [4.152, 6.164, 5.958], [0.719, 6.55, 5.105], [3.802, 9.213, 10.272], [3.755, 4.588, 6.189], [5.251, 4.954, 9.741], [2.544, 9.824, 8.263], [3.454, 4.271, 7.753], [0.421, 8.719, 12.184], [7.463, 6.754, 8.275], [5.644, 3.577, 11.884], [6.916, 1.511, 11.862], [3.888, 0.28, 6.269], [4.923, 3.544, 5.69], [2.998, 8.489, 9.101], [9.679, 10.195, 7.545], [6.818, 6.705, 14.875], [2.629, 2.431, 23.942], [10.403, 2.423, 24.137], [4.033, 7.673, 24.433], [2.661, 0.674, 25.893], [7.913, 0.675, 25.894], [6.806, 8.35, 19.056], [9.566, 4.424, 22.394], [10.397, 5.92, 24.142], [7.907, 4.174, 25.908], [10.422, 1.536, 19.586], [0.251, 4.618, 18.666], [3.987, 4.269, 22.357], [3.029, 2.281, 19.745], [9.28, 4.17, 24.433], [2.657, 4.172, 25.903], [0.222, 0.668, 25.952], [5.82, 7.69, 17.336], [2.62, 5.917, 23.945], [5.484, 7.294, 20.034], [7.87, 5.918, 23.947], [8.287, 5.787, 21.768], [7.88, 2.434, 23.947], [10.404, 9.418, 24.134], [9.694, 0.766, 22.144], [3.934, 7.719, 22.277], [1.371, 2.422, 25.525], [7.91, 7.671, 25.898], [2.59, 5.899, 20.54], [5.468, 7.678, 25.962], [6.266, 3.588, 20.157], [1.988, 6.684, 16.046], [8.606, 5.697, 17.314], [4.032, 6.588, 15.449], [4.033, 4.174, 24.432], [6.622, 2.426, 25.53], [5.15, 9.422, 24.141], [10.38, 7.399, 16.118], [3.541, 9.598, 19.969], [8.777, 9.727, 20.031], [1.067, 9.512, 20.283], [1.696, 2.853, 17.567], [4.595, 4.586, 19.612], [0.218, 7.671, 25.957], [4.523, 6.024, 21.298], [5.473, 0.674, 25.955], [9.285, 7.669, 24.43], [5.466, 4.174, 25.961], [10.137, 8.089, 20.709], [4.039, 0.676, 24.429], [2.658, 7.671, 25.9], [6.617, 5.923, 25.533], [5.154, 2.426, 24.14], [4.569, 0.789, 19.386], [5.146, 5.926, 24.146], [2.432, 4.202, 19.207], [2.627, 9.421, 23.944], [1.113, 5.502, 22.096], [2.103, 9.711, 18.437], [1.591, 3.712, 21.265], [1.37, 9.418, 25.525], [10.313, 7.307, 18.686], [7.879, 9.421, 23.945], [3.205, 2.517, 21.772], [0.216, 4.17, 25.959], [9.29, 0.67, 24.427], [6.62, 9.423, 25.527], [2.614, 5.339, 17.556], [3.536, 3.171, 15.481], [1.366, 5.918, 25.529], [1.165, 7.668, 22.054], [2.609, 9.172, 21.79], [5.917, 2.401, 18.341], [5.204, 2.142, 20.96], [6.194, 10.17, 19.239], [6.934, 3.499, 15.854], [6.396, 5.048, 21.565], [2.421, 8.098, 17.424], [7.015, 2.166, 16.907], [8.969, 7.63, 22.316], [9.67, 8.935, 16.469], [9.258, 9.664, 15.028], [3.365, 0.559, 22.238], [9.184, 0.903, 20.519], [3.997, 6.813, 18.434], [8.225, 7.116, 19.925], [3.446, 0.447, 17.784], [6.726, 2.708, 13.68], [10.243, 6.015, 20.739], [8.195, 4.631, 19.736], [6.628, 0.799, 16.004], [1.089, 2.082, 15.028], [5.372, 9.001, 14.852], [1.902, 3.266, 15.886], [1.738, 7.807, 14.424], [9.418, 5.713, 18.783], [1.223, 4.84, 15.358], [7.846, 1.985, 20.43], [0.291, 9.981, 17.323], [5.53, 7.508, 15.579], [8.602, 2.021, 17.461], [8.211, 8.746, 17.39]]}, "structure_after_r2SCAN": {"cell_angstrom": [10.5, 10.5, 31.0], "elements": "O Si O O Si O O O O O O O Si Si O O Si Si O O Si O O O O O O Si Si O Si Si O Si Si Si O Si O O O Si Si O O O O O Si Si O O Si Si O O O O O O Si O O O O Si O O O O Si O O O O Hf O O Hf O O O O O O O Hf O O O O O O Hf O O O O Hf O O O Hf Hf O O Hf Hf O O O O O O O O Hf O Hf O Hf Hf O Hf O Hf O Hf O Hf Hf O Hf O O Hf O Hf Hf O O Hf O Hf O O O O O O Tc O Tc O O Tc Na O O Na O O O O O Tc O Tc O O O Tc O O", "tags": "111010100010011100000100100111111011000101011111000100100001010010110010122222112211112221212122112212111122211111121222122221212111212122211211111111111111111111111111111111", "positions_angstrom": [[2.498, 5.059, 10.09], [1.774, 8.236, 12.794], [9.245, 2.832, 11.641], [10.174, 3.996, 5.038], [5.111, 2.099, 11.179], [6.128, 1.006, 5.515], [5.504, 1.342, 9.82], [4.032, 7.667, 8.139], [0.287, 7.834, 7.353], [8.171, 8.088, 7.703], [4.4, 0.826, 12.002], [9.475, 1.37, 5.429], [5.433, 10.312, 6.41], [3.757, 4.251, 9.421], [9.779, 8.69, 9.714], [9.217, 0.167, 11.458], [9.619, 8.668, 8.103], [2.504, 10.096, 6.671], [2.319, 4.42, 5.416], [2.261, 8.677, 5.869], [0.765, 8.012, 5.809], [6.908, 7.273, 9.737], [1.303, 0.606, 6.298], [10.314, 9.224, 5.198], [8.256, 8.191, 11.796], [5.412, 8.695, 6.092], [7.575, 3.194, 5.339], [1.57, 6.194, 10.735], [4.303, 9.714, 11.702], [7.864, 4.766, 10.819], [6.762, 7.711, 11.312], [8.321, 1.484, 11.11], [10.149, 3.87, 9.522], [4.936, 7.294, 6.835], [6.217, 4.912, 11.057], [9.446, 4.302, 10.894], [6.409, 2.52, 7.642], [6.594, 1.3, 8.703], [6.242, 6.45, 7.282], [3.822, 2.917, 10.342], [8.523, 5.543, 8.261], [9.531, 9.09, 11.269], [10.264, 0.127, 6.082], [8.03, 1.428, 9.483], [0.034, 5.569, 11.196], [3.104, 9.17, 12.69], [6.188, 6.295, 11.95], [5.737, 8.888, 11.823], [9.132, 2.937, 5.746], [0.816, 5.0, 5.67], [6.099, 10.469, 7.893], [1.84, 7.501, 9.722], [6.217, 2.586, 6.016], [9.75, 4.507, 8.135], [2.094, 6.765, 12.168], [9.269, 3.171, 7.35], [0.504, 5.069, 7.268], [4.152, 6.164, 5.958], [0.719, 6.55, 5.105], [3.82, 9.218, 10.262], [3.755, 4.588, 6.189], [5.24, 4.986, 9.738], [2.544, 9.824, 8.263], [3.454, 4.271, 7.753], [0.396, 8.792, 12.117], [7.463, 6.754, 8.275], [5.661, 3.603, 11.883], [6.926, 1.536, 11.894], [3.888, 0.28, 6.269], [4.923, 3.544, 5.69], [3.005, 8.496, 9.094], [9.679, 10.195, 7.545], [6.35, 7.38, 14.958], [2.074, 3.191, 24.051], [9.849, 3.183, 24.246], [3.479, 8.432, 24.541], [2.107, 1.434, 26.002], [7.358, 1.435, 26.002], [6.282, 9.107, 19.159], [9.017, 5.186, 22.5], [9.842, 6.679, 24.25], [7.352, 4.934, 26.017], [9.934, 2.302, 19.77], [-0.284, 5.369, 18.767], [3.446, 5.046, 22.462], [2.513, 3.024, 19.897], [8.725, 4.93, 24.541], [2.102, 4.931, 26.012], [-0.332, 1.428, 26.061], [5.385, 8.48, 17.403], [2.066, 6.677, 24.054], [4.96, 8.03, 20.096], [7.316, 6.677, 24.056], [7.749, 6.54, 21.86], [7.325, 3.193, 24.056], [9.849, 10.178, 24.242], [9.102, 1.536, 22.262], [3.399, 8.462, 22.383], [0.816, 3.182, 25.634], [7.355, 8.43, 26.007], [2.047, 6.631, 20.649], [4.914, 8.437, 26.071], [5.717, 4.35, 20.22], [1.511, 7.309, 16.169], [8.087, 6.452, 17.4], [3.639, 7.112, 15.741], [3.478, 4.934, 24.541], [6.067, 3.185, 25.638], [4.595, 10.182, 24.249], [9.981, 8.269, 16.117], [3.048, 10.252, 20.121], [8.27, 10.485, 20.155], [0.561, 10.231, 20.372], [1.129, 3.525, 17.718], [4.054, 5.328, 19.689], [-0.336, 8.431, 26.066], [3.976, 6.779, 21.384], [4.918, 1.434, 26.064], [8.73, 8.428, 24.538], [4.911, 4.934, 26.07], [9.608, 8.833, 20.811], [3.484, 1.435, 24.537], [2.103, 8.43, 26.008], [6.062, 6.683, 25.641], [4.6, 3.186, 24.248], [4.022, 1.48, 19.636], [4.592, 6.685, 24.255], [1.881, 4.899, 19.328], [2.073, 10.181, 24.053], [0.572, 6.258, 22.215], [1.664, 10.353, 18.556], [1.05, 4.457, 21.401], [0.815, 10.178, 25.633], [9.815, 8.046, 18.762], [7.325, 10.181, 24.054], [2.673, 3.289, 21.914], [-0.339, 4.929, 26.067], [8.735, 1.43, 24.536], [6.065, 10.182, 25.635], [2.095, 5.992, 17.679], [3.029, 3.919, 15.684], [0.811, 6.678, 25.638], [0.622, 8.412, 22.171], [2.069, 9.903, 21.913], [5.413, 3.112, 18.427], [4.695, 2.934, 21.091], [5.687, 10.932, 19.38], [6.733, 3.5, 15.869], [5.852, 5.806, 21.632], [1.989, 8.776, 17.491], [6.438, 2.383, 17.109], [8.429, 8.383, 22.409], [9.206, 9.736, 16.584], [8.751, 10.552, 15.205], [2.867, 1.305, 22.298], [8.648, 1.668, 20.622], [3.624, 7.382, 18.408], [7.71, 7.869, 19.997], [2.961, 1.162, 17.994], [7.224, 3.028, 13.503], [9.711, 6.766, 20.842], [7.677, 5.392, 19.825], [5.7, 1.039, 16.439], [0.639, 2.73, 15.142], [4.736, 9.565, 14.866], [1.387, 3.929, 16.039], [1.52, 8.057, 14.388], [8.889, 6.467, 18.871], [0.63, 5.475, 15.558], [7.306, 2.731, 20.504], [-0.149, 10.719, 17.46], [5.051, 8.147, 15.672], [7.933, 1.918, 17.761], [7.772, 9.462, 17.506]]}, "run_times": ["melt and quench of 2 cells with the learned potential PET-MAD, 64 runs (174 atoms): 2,402 to 5,936 s each on 4 vCPUs (AMD EPYC, Intel Xeon).", "r²SCAN relaxation, 128 runs (174 atoms): 200 to 1,229 s each on 16 vCPUs (AMD EPYC, Intel Xeon).", "HSE06 single point, 3 runs (174 atoms): 1,116 to 1,695 s each on 16 vCPUs (Intel Xeon)."]}